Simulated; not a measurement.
{"reaction": "ZnMe(NiPr2) → ZnHMe + iPrN=CMe2", "what": "β-Hydride elimination from NiPr2 in (diisopropylamido)(methyl)zinc, in the gas", "ligands": {"Me": "methyl", "NiPr2": "diisopropylamido"}, "about": "Each species is calculated as one uncharged molecule in vacuum, in its lowest form found, whatever its form in a real solid, liquid or vapour. Molecules are chosen to fill series, and some have never been made.", "series": ["β-Hydride elimination from X in ZnMeX, in the gas", "β-Hydride elimination from NiPr2 in Zn(NiPr2)Z, in the gas"], "method": {"program": "The DFT code, in Gaussian basis sets, with all electrons and scalar relativity (X2C).", "structures": "Shapes, conformers and spins were searched with the learned potential OrbMol-v2. The lowest few of each spin were then relaxed in PBE0-D3(BJ), which also gave the harmonic vibrations. That used x2c-TZVPPall on C and H, and the energies' basis on other atoms.", "energies": "Single points on those structures, each with a search for lower electronic states, in x2c-TZVPPall (quadruple zeta from K on) with added diffuse functions, and with no counterpoise correction. Open shells are unrestricted, and so is a singlet where that lowers it. Each species has the spin that is lowest in ωB97M-V, which is the main method. ωB97M(2) is a double hybrid.", "CCSD(T)": "On restricted Hartree–Fock orbitals, in x2c-TZVPPall, plus MP2's change on going to x2c-QZVPPall with added diffuse functions. Hf to Hg instead have cc-pwCVTZ-PP and cc-pwCVQZ-PP, with core potentials. The valence is correlated, with any shells just under it, and the rest is frozen. It isn't extrapolated to a complete basis.", "thermal_terms": "An ideal gas at 1 bar, of rigid rotors with PBE0-D3(BJ)'s unscaled harmonic vibrations. The entropy of modes under about 100 cm⁻¹ is damped by Grimme's formula. Only one conformer counts, so entropies and free energies of floppy molecules are rough. All the methods share these terms, and the spin–orbit shift.", "charges_and_bond_orders": "Intrinsic charges and spin populations come from the DFT code's own form of intrinsic atomic orbitals, and bond orders are Wiberg–Mayer indices in similar orbitals.", "spin_orbit_coupling": "Only degenerate radicals' first-order lowering is counted, from their PBE0 orbitals, or for a free atom from the DFT code's built-in PBE atom."}, "check_against_measurements": "This kind of step is unchecked, as the check had no such case. On 16 measured enthalpies of reductive elimination (of H2, CH4, SiH4 or a halogen, mostly from groups 13 and 14), ωB97M-V is off by a mean of 11 kJ/mol (3.7%), and passes the marks that were set beforehand.", "check_of_the_search": "Of 139 random reactions that were searched again, with 2.5 times the effort and other random starts, 0 of 263 species and 2 of 32 saddles came out over 4 kJ/mol lower. The largest fall in a barrier was 41 kJ/mol (13%). The reaction enthalpies moved by a mean of 0.1 kJ/mol (0.04%). That leaves out 1 whose repeat hadn't ended.", "products_less_reactants": {"enthalpy_at_298_K_kJ_per_mol": {"ωB97M-V": 89.1, "PBE0-D3(BJ)": 97.3, "r²SCAN-D4": 93.9, "ωB97M(2)": 98.6, "CCSD(T)": 107.1}, "agreement": "The 5 values agree on its sign. They span 18 kJ/mol, or 20% of ωB97M-V's.", "its_parts_kJ_per_mol": {"ωB97M-V electronic energy": 106.4, "spin–orbit shift": 0.0, "PBE0-D3(BJ) zero-point energy": -18.5, "heating to 298 K": 1.1}, "PBE0-D3(BJ)_entropy_at_298_K_J_per_mol_K": 161, "ωB97M-V_Gibbs_energy_at_1_bar_kJ_per_mol": {"298 K": 41, "500 K": 6, "700 K": -29}, "D3(BJ)_dispersion's_part_of_PBE0's_value_kJ_per_mol": 15.2}, "barrier": {"path": "One step, in the reactant's spin, in which a hydrogen moves from the ligand's β carbon to the centre, through a four-membered ring. No other mechanism was searched, and one may be faster.", "search": "It's the lowest found in 24 tries with the learned potential OrbMol-v2, refined in PBE0-D3(BJ). Only the potential's own saddle, which lies close by, was followed downhill to both sides.", "check_against_measurements": "This reaction counts as unchecked, as the check had too few cases like it. A check on 9 measured activation energies (of β-hydride elimination from alkyls of B, Al and Ga, and of the decay of SiH4, Si2H6 and GeH4) missed its marks, as only 5 gave a saddle in PBE0. With ωB97M-V added for such saddles, 9 of the same cases give one, and ωB97M-V is off by a mean of 10 kJ/mol (6.3%), and most on Si2H6, whose saddle lies under its products. Its changes between like molecules are 83% off, and too few are clear for a verdict.", "from_the_separate_reactants_to_the_saddle_without_tunnelling": {"enthalpy_at_298_K_kJ_per_mol": {"ωB97M-V": 163.8, "PBE0-D3(BJ)": 160.6, "r²SCAN-D4": 149.0, "ωB97M(2)": 166.3, "CCSD(T)": 160.7}, "agreement": "The 5 values agree on its sign. They span 17 kJ/mol, or 11% of ωB97M-V's.", "its_parts_kJ_per_mol": {"ωB97M-V electronic energy": 180.0, "spin–orbit shift": 0.0, "PBE0-D3(BJ) zero-point energy": -15.0, "heating to 298 K": -1.1}, "PBE0-D3(BJ)_entropy_at_298_K_J_per_mol_K": -10, "ωB97M-V_Gibbs_energy_at_1_bar_kJ_per_mol": {"298 K": 167, "500 K": 167, "700 K": 168}, "D3(BJ)_dispersion's_part_of_PBE0's_value_kJ_per_mol": -2.1}, "saddle_in_PBE0-D3(BJ)": {"imaginary_wavenumber_cm⁻¹": 677, "breaking": [{"bond": "C–H", "length_Å": 1.631, "order": 0.4}, {"bond": "Zn–N", "length_Å": 2.055, "order": 0.17}], "forming": [{"bond": "Zn–H", "length_Å": 1.697, "order": 0.17}], "moving_hydrogen's_intrinsic_charge_e": -0.39, "centre's_intrinsic_charge_e": 1.3, "atoms_Å": "Zn 0.000 0.000 0.000; C 1.789 0.207 0.696; H 2.425 0.751 -0.004; H 2.234 -0.777 0.860; H 1.774 0.742 1.647; C -3.041 -1.045 -1.283; C -2.149 0.002 -0.669; C -2.217 1.337 -1.374; N -1.943 0.095 0.660; C -2.313 -1.024 1.518; C -1.315 -2.180 1.474; C -2.448 -0.502 2.937; H -2.963 -1.025 -2.368; H -4.074 -0.810 -1.007; H -2.817 -2.050 -0.932; H -0.788 -0.483 -1.424; H -1.507 2.046 -0.945; H -2.036 1.241 -2.444; H -3.219 1.748 -1.210; H -3.293 -1.412 1.209; H -1.147 -2.546 0.457; H -0.352 -1.865 1.890; H -1.665 -3.026 2.070; H -2.745 -1.297 3.624; H -1.494 -0.092 3.276; H -3.189 0.297 2.980"}}, "rates": {"method": "Transition-state theory for this one path, with no tunnelling or recrossing. It's capped where the step or its reverse would outrun the collisions of hard spheres 5 Å across. It's the forward rate alone, in the high-pressure limit, so a small molecule at a reactor's pressure can be far slower, and a surface far faster. The rates aren't checked against measurements, and an error of 10 kJ/mol changes one 8-fold at 300 °C. The methods share their entropies, whose error can be tenfold too, and isn't in the spread.", "200 °C": {"log10_of_the_rate_per_s": {"ωB97M-V": -5.5, "PBE0-D3(BJ)": -5.1, "r²SCAN-D4": -3.8, "ωB97M(2)": -5.8, "CCSD(T)": -5.1}, "spread_across_methods_in_powers_of_ten": 1.9, "in_ωB97M-V": {"set_by": "the saddle", "ΔH_kJ_per_mol": 164, "log10_of_the_prefactor_of_exp(−ΔH/RT)_per_s": 12.6}}, "300 °C": {"log10_of_the_rate_per_s": {"ωB97M-V": -2.2, "PBE0-D3(BJ)": -1.9, "r²SCAN-D4": -0.8, "ωB97M(2)": -2.4, "CCSD(T)": -1.9}, "spread_across_methods_in_powers_of_ten": 1.6, "in_ωB97M-V": {"set_by": "the saddle", "ΔH_kJ_per_mol": 164, "log10_of_the_prefactor_of_exp(−ΔH/RT)_per_s": 12.7}}, "400 °C": {"log10_of_the_rate_per_s": {"ωB97M-V": 0.1, "PBE0-D3(BJ)": 0.4, "r²SCAN-D4": 1.3, "ωB97M(2)": -0.1, "CCSD(T)": 0.4}, "spread_across_methods_in_powers_of_ten": 1.3, "in_ωB97M-V": {"set_by": "the saddle", "ΔH_kJ_per_mol": 164, "log10_of_the_prefactor_of_exp(−ΔH/RT)_per_s": 12.8}}}, "species": [{"species": "ZnMe(NiPr2)", "name": "(diisopropylamido)(methyl)zinc", "formula": "C7H17NZn", "spin": "singlet", "starts_relaxed": {"by the learned potential": 32, "by DFT, until clearly higher": 3}, "in_PBE0-D3(BJ)": {"bonds_to_the_centre": [{"ligand": "Me", "count": 1, "distances_Å": {"Zn–C": 1.913}, "bond_order": 0.63, "relaxed_force_constant_N_per_m": 240, "ligand's_intrinsic_charge_e": -0.55}, {"ligand": "NiPr2", "count": 1, "distances_Å": {"Zn–N": 1.819}, "bond_order": 0.48, "relaxed_force_constant_N_per_m": 323, "ligand's_intrinsic_charge_e": -0.7}], "angles_degrees": {"C–Zn–N": [180]}, "centre's_charge_e": {"intrinsic": 1.25, "Bader": 0.92}, "dipole_moment_D": 0.28, "highest_filled_level_eV": -5.58, "orbital_gap_eV": 5.3, "zero_point_energy_kJ_per_mol": 601.8, "entropy_at_298_K_J_per_mol_K": 478, "strongest_harmonic_infrared_bands_[cm⁻¹,km/mol]": [[1221, 100], [2968, 71], [3013, 64], [3110, 71], [3125, 141]], "atoms_Å": "Zn 0.000 0.000 0.000; C 1.395 1.239 0.421; H 1.726 1.767 -0.477; H 2.261 0.726 0.844; H 1.057 1.985 1.143; C -3.256 -0.678 -1.860; C -1.865 -1.298 -1.737; C -0.922 -0.659 -2.740; N -1.322 -1.183 -0.402; C -1.884 -2.068 0.595; C -1.401 -3.509 0.440; C -1.560 -1.559 1.987; H -3.679 -0.844 -2.854; H -3.199 0.400 -1.683; H -3.948 -1.101 -1.130; H -1.952 -2.362 -2.008; H 0.061 -1.134 -2.712; H -1.310 -0.734 -3.758; H -0.800 0.410 -2.524; H -2.981 -2.075 0.501; H -1.597 -3.890 -0.563; H -0.323 -3.560 0.614; H -1.900 -4.173 1.151; H -1.973 -2.211 2.758; H -0.473 -1.532 2.142; H -1.957 -0.552 2.139"}}, {"species": "ZnHMe", "name": "hydrido(methyl)zinc", "formula": "CH4Zn", "spin": "singlet", "starts_relaxed": {"by the learned potential": 24, "by DFT, until clearly higher": 3}, "in_PBE0-D3(BJ)": {"bonds_to_the_centre": [{"ligand": "H", "count": 1, "distances_Å": {"Zn–H": 1.526}, "bond_order": 0.55, "relaxed_force_constant_N_per_m": 220, "ligand's_intrinsic_charge_e": -0.51}, {"ligand": "Me", "count": 1, "distances_Å": {"Zn–C": 1.926}, "bond_order": 0.51, "relaxed_force_constant_N_per_m": 231, "ligand's_intrinsic_charge_e": -0.58}], "angles_degrees": {"C–Zn–H": [180]}, "centre's_charge_e": {"intrinsic": 1.1, "Bader": 0.77}, "dipole_moment_D": 0.49, "highest_filled_level_eV": -7.56, "orbital_gap_eV": 7.21, "zero_point_energy_kJ_per_mol": 108.8, "entropy_at_298_K_J_per_mol_K": 253, "strongest_harmonic_infrared_bands_[cm⁻¹,km/mol]": [[438, 75], [574, 15], [706, 131], [1940, 223], [3123, 22]], "atoms_Å": "Zn 0.000 0.000 0.000; H -0.489 -0.570 1.329; C 0.618 0.719 -1.676; H -0.087 0.501 -2.482; H 1.585 0.294 -1.955; H 0.734 1.804 -1.620"}}, {"species": "iPrN=CMe2", "name": "N-isopropyl-2-propanimine", "formula": "C6H13N", "smiles": "CC(C)=NC(C)C", "spin": "singlet"}], "run_times": ["search over shapes, conformers and spins, with the learned potential OrbMol-v2, 3 runs (6 to 26 atoms): 21 to 102 s each on 4 vCPUs (AMD EPYC, Intel Xeon).", "PBE0-D3(BJ) relaxations and vibrations, in the DFT code, 2 runs (20 to 26 atoms): 37 to 456 s each on 8 vCPUs (AMD EPYC).", "single points in four functionals, with PBE0's charges and bond orders, in the DFT code, 3 runs (20 to 26 atoms): 65 to 237 s each on 8 vCPUs (AMD EPYC).", "PBE0-D3(BJ) relaxations and vibrations, in the DFT code (6 atoms): 71 s on 4 vCPUs (AMD EPYC).", "single points in four functionals, with PBE0's charges and bond orders, in the DFT code (6 atoms): 38 s on 4 vCPUs (AMD EPYC).", "CCSD(T) in a triple-zeta basis, and MP2 in a quadruple-zeta one, in the DFT code, 2 runs (26 atoms): 30 to 32 s each on one H200.", "CCSD(T) in a triple-zeta basis, and MP2 in a quadruple-zeta one, in the DFT code (6 atoms): 12 s on 8 vCPUs (AMD EPYC).", "CCSD(T) in a triple-zeta basis, and MP2 in a quadruple-zeta one, in the DFT code (20 atoms): 142 s on 16 vCPUs (AMD EPYC).", "search for the saddle point, with the learned potential OrbMol-v2 (26 atoms): 439 s on 4 vCPUs (AMD EPYC).", "PBE0-D3(BJ) saddle search and vibrations, in the DFT code (26 atoms): 206 s on 8 vCPUs (AMD EPYC)."]}